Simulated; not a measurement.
{"formula": "Y2Co15Al2", "space_group": "R-3m", "property": "relaxed structure and formation energy", "method": {"name": "r²SCAN", "program": "dft", "known_error": "On magnetic metals in our tests, it missed measured formation enthalpies by 0.08 eV per atom and volumes by 2% on average. Its competing phases and elements may have used any of our builds. Put on one zero, their energies agreed within 0.13 meV per atom in nine of ten, but about one magnetic run in fifty ended in another state."}, "notes": ["A learned potential took the relaxation's first steps, and DFT finished it. No distortion of lower symmetry was looked for, except any that an order of spins or orbitals brings, so the crystal may be unstable against one.", "The hull is built from a list of measured and predicted phases of these elements, in the same method. Most of those were relaxed by a learned potential and then loosely by DFT, which in a few left the potential's cell as it was.", "In our tests the cohesive energies of 22 transition metals missed by 0.4 eV per atom on average, and a compound carries its elements' errors in proportion.", "The states at the Fermi level are averaged over about 0.1 eV.", "A label such as Co1 counts that element's sites, in the structure's order.", "The formation energy is relative to hcp Y (ferromagnetic in r²SCAN, unlike the real metal; the moments lower that metal by about 40 meV per Y atom), ferromagnetic fcc Co (lower in r²SCAN than its usual form) and fcc Al.", "r²SCAN puts the magnetic metals Cr, Fe and Co too low in energy beside many of their compounds, so one that has been made can seem unstable, most of all where that element is among its competing phases. In our tests, the formation energies of CoSb, Co₂P, Zr₂Co, HfCo₂, FeGe, FeSi and Cr₃Si lay about 0.1 to 0.2 eV per atom above measured ones, but those of Pt's alloys with Cr or Fe (CrPt₃, FePt, FePt₃ and Fe₃Pt) lay about as far below.", "r²SCAN can give a metal moments that are too large, or that the real one lacks, and can choose the wrong order."], "values": {"formation_energy_eV_per_atom": -0.133, "energy_above_hull_meV_per_atom": 44, "cohesive_energy_eV_per_atom": 4.68, "band_gap_eV": 0.0, "states_at_fermi_level_per_eV_per_atom": 0.67, "unenhanced_sommerfeld_coefficient_mJ_per_K2_per_mol_of_atoms": 1.58, "density_g_per_cm3": 7.58, "volume_Å3_per_atom": 12.86, "magnetic_order": "ferromagnetic", "kind_of_order_is_decided_in_this_method": true, "net_moment_μB_per_formula_unit": 23.42, "dimensions_of_bonding": 3, "is_polar": false, "nearest_neighbours_Å": {"Co–Co": 2.36, "Co–Al": 2.52, "Y–Co": 2.86}, "neighbours": {"Y": "18 Co at 2.86 to 3.31 Å, 1 Al at 3.03 Å and 1 Y at 3.60 Å", "Co1": "8 Co (4 at 2.38 and 4 at 2.42 Å), 2 Al at 2.52 Å and 2 Y at 3.31 Å [icosahedron]", "Co2": "8 Co at 2.36 to 2.57 Å, 2 Al at 2.69 Å and 2 Y at 3.01 Å [distorted icosahedron]", "Co3": "8 Co (4 at 2.42, 2 at 2.56 and 2 at 2.57 Å), 1 Al at 2.60 Å and 3 Y (1 at 2.86, 1 at 3.12 and 1 at 3.18 Å)", "Al": "12 Co (3 at 2.52, 3 at 2.60 and 6 at 2.69 Å), 1 Al at 2.57 Å and 1 Y at 3.03 Å"}, "lowest_mixture_of_other_formulas": [{"formula": "YCo11", "space_group": "I4_1/amd", "share_of_atoms": 0.581, "formation_energy_eV_per_atom": -0.06, "structure_is_from": "our own calculations"}, {"formula": "CoAl", "space_group": "Pm-3m", "share_of_atoms": 0.21, "formation_energy_eV_per_atom": -0.537, "structure_is_from": "the Materials Project"}, {"formula": "Y3Co8", "space_group": "Im-3m", "share_of_atoms": 0.208, "formation_energy_eV_per_atom": -0.14, "structure_is_by_analogy": true}], "energy_above_that_mixture_meV_per_atom": 44}, "structure": {"cell": {"a": 8.317, "c": 12.234}, "sites": [["Y", "6c", 0, 0, 0.353], ["Co", "9d", 0.5, 0, 0.5], ["Co", "18f", 0.2843, 0, 0], ["Co", "18h", 0.1679, 0.8321, 0.1842], ["Al", "6c", 0, 0, 0.1052]], "relaxed_in": "r²SCAN", "before_relaxation": {"source": "a calculated one from the Alexandria database", "space_group": "R-3m", "cell": {"a": 8.336, "c": 12.241}, "sites": [["Y", "6c", 0, 0, 0.3523], ["Co", "9d", 0.5, 0, 0.5], ["Co", "18f", 0.2866, 0, 0], ["Co", "18h", 0.1664, 0.8336, 0.1841], ["Al", "6c", 0, 0, 0.1058]]}}, "notes_on_the_results": {"notes": ["Another structure of this formula, one from the Materials Project in space group P6_3/mmc, lies 24 meV per atom above the crystal."]}, "run_times": {"relaxation_and_ground_state": ["The learned potential PET-OMat, first guess at the structure, which DFT may not use (19 atoms): 7 s on 4 vCPUs (AMD EPYC).", "r²SCAN single point, 2 runs (19 atoms): 17 s (200 k-points, light settings) and 24 s (50 k-points, spin-polarised) on 4 vCPUs (Intel Xeon).", "r²SCAN single point, 13 runs (spin-polarised): from 13 s (19 atoms, 200 k-points, light settings) to 1.8 min (38 atoms, 200 k-points) on 16 vCPUs, summing to 10 min.", "r²SCAN relaxation, 3 runs (spin-polarised): from 27 s (19 atoms, 175 k-points, 5 steps) to 4.4 min (38 atoms, 108 k-points, 11 steps) on 16 vCPUs (Intel Xeon), summing to 5.4 min.", "r²SCAN single point with band energies (19 atoms, 400 k-points, bands at 110 k-points, spin-polarised): 25 s on 16 vCPUs (AMD EPYC).", "Together these used 4.3 vCPU-hours."]}}